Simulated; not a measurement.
{"formula": "ZrNiSb", "space_group": "P-6m2", "property": "orbital make-up of the electronic states", "method": {"name": "r²SCAN, with Löwdin's projections of the states", "program": "our DFT code", "known_error": "In our tests on 61 crystals, our DFT code and VASP agreed within 0.05 eV on a centre and 1 point on a share nine times in ten, but another choice of orbitals often changes a share by 10 to 60% of itself, and typically moves a centre by 0.1 eV, or by 0.3 for an early metal's d and 0.7 for a metal's p."}, "notes": ["Our DFT code projects the states on free atoms' orbitals, made orthogonal by Löwdin's method, and our own script averages over energy, so counts and shares are approximate.", "A shell's centre is the mean energy of the middle 80% of its filled states, over all its element's atoms, and its marks are the means around their 10% and 90% points. Its count includes its share of the bonds, so a formally empty shell has one too.", "Energies are from the Fermi level, and states are counted down to −12 eV, or −17 for Zr 4d, Sb 5s and Sb 5p. A shell may have gaps between its marks, so its centre is a mean and needn't be a level. Weight in a distant band can pull a mark far out, and the centre too.", "Densities of states are of both spins, and are converged to about 5%, except beside narrow peaks and in dips. Those at the Fermi level are averaged over about 0.1 eV, so beside a steep edge they take in its tail.", "The rest of the states lies in shells that aren't named, such as most elements' outer s, or in no orbital, as between the atoms. Most metals' empty p shells aren't projected on, so their neighbours' counts and shares take in part of that weight.", "These states are calculated without spin–orbit coupling, which would split Sb 5p."], "caution": "The crystal's structure or ground state is in some doubt; see the notes after the results.", "values": {"filled_shells": {"Zr 4d": {"electrons_per_atom": 3.2, "centre_eV": -2.29, "lower_mark_eV": -6.4, "upper_mark_eV": -0.3}, "Ni 3d": {"electrons_per_atom": 9.0, "centre_eV": -2.0, "lower_mark_eV": -3.6, "upper_mark_eV": -1.0}, "Sb 5s": {"electrons_per_atom": 1.5, "centre_eV": -10.67, "lower_mark_eV": -11.5, "upper_mark_eV": -7.7}, "Sb 5p": {"electrons_per_atom": 3.7, "centre_eV": -4.08, "lower_mark_eV": -5.9, "upper_mark_eV": -1.3}}, "states_at_the_fermi_level_per_eV_per_atom": 0.75, "mean_states_per_eV_per_atom_in_ranges_from_the_fermi_level": {"−1.5 to 0 eV": 0.91, "−0.3 to 0 eV": 0.7, "0 to 0.3 eV": 0.63, "0 to 1.5 eV": 0.44}, "shares_at_the_fermi_level_percent": {"Zr 4d": 60, "Ni 3d": 28, "Sb 5p": 4, "the rest": 7}, "states_at_the_fermi_level_per_eV_per_atom_of_its_element": {"Zr 4d": 1.35, "Ni 3d": 0.62, "Sb 5s": 0.011, "Sb 5p": 0.099}}, "structure": {"cell": {"a": 4.154, "c": 3.737}, "sites": [["Zr", "1a", 0, 0, 0], ["Ni", "1d", "1/3", "2/3", 0.5], ["Sb", "1f", "2/3", "1/3", 0.5]], "relaxed_in": "r²SCAN", "starting_structure": "a guess, made by putting other elements into a known structure and scaling its cell"}, "ground_state": {"method": "r²SCAN", "program": "our DFT code", "energy_above_hull_meV_per_atom": 138, "magnetic_order": "none"}, "notes_on_the_results": {"notes": ["Within 1.5 eV of the Fermi level the density of states, per eV and atom and averaged over about 0.1 eV, is highest (1.76) at −1.20 eV. It stays above half of that from −1.38 to −0.78 eV. Within 1.5 eV of the Fermi level it is lowest (0.12) at +0.75 eV.", "The remaining notes are on the crystal's structure and ground state.", "Another structure of this formula, one built by analogy with a form of TiNiSb, in space group F-43m, lies 101 meV per atom below the crystal.", "Another structure of this formula, one from the Materials Project in space group Pnma, lies 96 meV per atom below the crystal."]}, "run_times": {"this_property": ["Our DFT code, r²SCAN single point with density of states (3 atoms, 10×10×10 k-mesh, 18×18×18 k-mesh for the density of states): 34 s on 4 vCPUs (Intel Xeon)."]}}